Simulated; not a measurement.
{"formula": "CuZn2AlTe4", "space_group": "I-42m", "property": "point defect", "of": {"defect": "Si on Al's site"}, "method": {"name": "r²SCAN+rVV10 supercell at one k-point, searched from several starting structures in PBEsol, corrected for its size, and set against HSE06's band edges", "program": "VASP 6.6.1, with our DFT code for the band edges and the permittivity, and pydefect 0.10.1 for the correction", "known_error": "Twenty donors' levels were 0.15 eV from measured ones on average, but the seven deeper than 0.1 eV were 0.4 off and the worst 1.4; formation energies were 0.5 eV off for Schottky and Frenkel pairs, nearly all in halides, and a like calculation of neutral oxygen vacancies was 0.8 eV off."}, "notes": ["Charges from +1 to −3 were calculated, in a supercell of 48 atoms whose images lie 11.3 Å apart. There, at one mean-value k-point, away from Γ, VASP relaxed 14 defect structures with PBEsol, and then, with r²SCAN+rVV10, the best at each charge that the defect held. A relaxation stops, often at its first step in the second functional, once it is predicted to gain under 4 meV more in the first or 8 meV in the second, and that gain is counted. One that runs out of steps may have up to 50 meV left. The size correction (after Kumagai and Oba) uses a static permittivity of 10.2 to 10.3 by axis.", "The remaining notes are on the crystal's structure and ground state.", "r²SCAN+rVV10 puts Cu's and Ag's filled d levels too high, so such a compound's gap is typically 0.6 to 1.1 eV too narrow, and can close.", "With spin–orbit coupling a gap in r²SCAN+rVV10 is usually too narrow, so it needn't be nearer the real one than the gap without."], "caution": "Some of these results are doubtful; see the notes after them.", "values": {"host_band_gap_eV": 2.26, "stable_charges": [1, 0, -1], "transition_levels": [{"charges": "+1/0", "above_valence_band_eV": 1.35, "below_conduction_band_eV": 0.91}, {"charges": "0/-1", "above_valence_band_eV": 1.49, "below_conduction_band_eV": 0.76}], "formation_energy_with_fermi_level_at_valence_band_top_eV": {"+1": -0.09, "0": 1.26, "-1": 2.75, "-2": 5.23, "-3": 7.67}, "formation_energy_with_fermi_level_in_mid_gap_eV": 1.04, "growth_for_these_energies": {"favours_the_defect": "most", "chemical_potentials_from_elements_at_0_K_eV": {"Si": -0.02, "Al": -1.2}, "in_equilibrium_with": ["solid ZnTe from the Materials Project", "solid Cu₄Si from our own calculations", "solid Si₂Te₃ from our own calculations", "solid Cu₃SiTe₄ from Alexandria"]}, "unpaired_electrons": {"+1": 0, "0": 1, "-1": 0}, "capture_of_a_carrier": {"charge_before": 0, "captures": "hole", "zero_phonon_line_eV": 1.35, "relaxation_energy_eV": 0.24, "mean_phonon_energy_meV": 17, "huang_rhys_factor": 14.7, "classical_barrier_to_nonradiative_capture_eV": 1.24, "emission_peak_if_radiative_eV": 1.1, "emission_width_at_300_K_eV": 0.27}}, "structure": {"cell": {"a": 6.049, "c": 12.053}, "sites": [["Cu", "2a", 0, 0, 0], ["Zn", "4d", 0, 0.5, 0.25], ["Al", "2b", 0, 0, 0.5], ["Te", "8i", 0.2457, 0.2457, 0.1226]], "relaxed_in": "r²SCAN+rVV10", "starting_structure": "a calculated one from the Alexandria database"}, "ground_state": {"method": "r²SCAN+rVV10", "program": "our DFT code", "energy_above_hull_meV_per_atom": 0, "magnetic_order": "none"}, "notes_on_the_results": {"notes": ["Aligned by the mean electrostatic potential, HSE06's valence-band top lies 0.41 eV below r²SCAN+rVV10's, and its conduction-band bottom 0.16 eV above r²SCAN+rVV10's, whose gap is 1.70 eV with the supercell's settings. These values leave out spin–orbit coupling, which narrows the ground state's gap by 0.18 eV. Unless it is said below, a deep level stays put while those edges move, so its depth changes by that edge's shift.", "At a charge of +1, it has 4 Te at 2.57 Å, where Al had 4 Te at 2.63 Å. At a charge of 0, with one unpaired electron and 80% of the atoms' spin on one Si and four Te, it has 4 Te at 2.67 Å, where Al had 4 Te at 2.63 Å. At a charge of −1, it has 3 Te at 2.65 to 2.70 Å, 1 Cu at 2.81 Å and 2 Zn at 3.02 to 3.06 Å, where Al had 4 Te at 2.63 Å, and lies 1.9 Å off the site.", "At a charge of −3 it or the atoms near it can rearrange, but the best such structure that was found misses being stable by 0.40 eV where it comes nearest: it has 1 Zn at 2.35 Å and 2 Te at 2.79 Å, where Al had 4 Te at 2.63 Å, and lies 0.8 Å off the site, and one Zn atom has moved 1.5 Å towards the defect's site.", "At a charge of 0 the defect can capture a hole from the valence-band top, which frees 1.35 eV. The atoms then move, by 3.0 amu^½ Å in mass-weighted distance, and give 0.24 eV to phonons, so the emission peaks at 1.10 eV. Of that relaxation, 0.04 eV is the correction for the cell's size, mostly for the ions' polarisation beyond it. The motion and its forces are only those within the cell. By the forces that set off that motion, the phonons' mean energy is 17 meV, and so the Huang–Rhys factor is 15. That makes the band 0.15 eV wide at half its height in the cold, and 0.27 eV at 300 K. The two states' parabolas cross 1.2 eV up, which is the classical barrier to capture without light. Any error in HSE06's gap passes into these energies. Stiff modes rule the phonons' mean energy, so the Huang–Rhys factor is a lower bound. In our tests in GaN, this method's emission peaks were 0.15 to 0.9 eV too low.", "At a charge of −3 at least one starting structure didn't settle, or rearranged the whole cell, and is left out.", "With the Fermi level less than 0.09 eV above the valence-band top its energy is below zero, so it would form until it had pushed the Fermi level back.", "The charge 0 is stable by only 0.07 eV, which is within this method's error, so it may not be stable at all. Only the nearest neighbours are listed, so longer bonds may be left out."]}, "run_times": {"this_property": ["Our DFT code, r²SCAN single point, 2 runs (8 atoms): 7 s (75 k-points) and 10 s (200 k-points) on 4 vCPUs (AMD EPYC).", "Our DFT code, r²SCAN single point with band energies, 3 runs (8 atoms, 75 k-points): from 7 s (bands at 13 k-points) to 11 s (bands at 49 k-points) on 4 vCPUs (AMD EPYC), summing to 27 s.", "Our DFT code, HSE06 single point with band energies (8 atoms, 75 k-points, bands at 4 k-points): 73 s on 16 vCPUs (AMD EPYC).", "Our DFT code, r²SCAN DFPT Γ-point phonons, permittivity and Born charges with their ground state (8 atoms, 75 k-points, 7×7×7 k-mesh for the density and further k-points of its own for the field's response): 34 s on 16 vCPUs (AMD EPYC).", "pydefect, finite-size charge corrections, 17 runs: 2 to 3 s each on 4 vCPUs (AMD EPYC), summing to 43 s.", "Its runs, timed or not, include those on the perfect crystal, and any on an element, but not those behind its hull of competing phases."]}}